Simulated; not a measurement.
{"formula": "Mn2RhPt9", "space_group": "P4/mmm", "property": "magnetocrystalline anisotropy and orbital moments", "method": {"name": "r²SCAN with spin–orbit coupling, in the projected form, by second variation, summed by tetrahedra", "program": "dft", "known_error": "On 20 ferromagnetic metals in our tests, given their measured structures and orders, it had the measured easy direction for 16 and the anisotropy constant within a factor of two for 10, but another order can reverse its sign. r²SCAN has no unique form for spins that can tilt. On 60 random magnets with small cells, in the DFT code but with smearing, older PAW data and coarser k-meshes, the spin–orbit part in its multicollinear form, which we trust less, differed from the projected form's by a median of 21%, and had the other sign for 6. In the projected form, second variation came within 10% of self-consistent runs for 56 of the 58 of those that had both."}, "notes": ["With so heavy an element, second variation can be a third off a self-consistent result.", "The anisotropy is for 0 K, and includes the dipolar energy. We haven't tested the orbital moments against measurements.", "The remaining notes are on the crystal's structure and ground state.", "The magnetic orders were compared without spin–orbit coupling, which is strong on Rh, and can change which is lowest.", "r²SCAN can give a metal moments that are too large, or that the real one lacks, and can choose the wrong order."], "structure": {"cell": {"a": 3.912, "c": 11.739}, "sites": [["Mn", "2g", 0, 0, 0.3329], ["Rh", "1a", 0, 0, 0], ["Pt", "1c", 0.5, 0.5, 0], ["Pt", "2e", 0, 0.5, 0.5], ["Pt", "2h", 0.5, 0.5, 0.3347], ["Pt", "4i", 0, 0.5, 0.1681]], "relaxed_in": "r²SCAN", "starting_structure": "a calculated one from the Alexandria database"}, "values": {"anisotropy_constant_MJ_per_m3": 7.25, "anisotropy_energy_meV_per_magnetic_atom": 4.1, "easy_axis": "c", "direction_is_clear_of_the_k_point_error": true, "orbital_moments_μB": {"spins along c": {"Mn": 0.032, "Rh": 0.0}, "spins along a": {"Mn": 0.042, "Rh": 0.036}}}, "ground_state": {"method": "r²SCAN", "program": "dft", "energy_above_hull_meV_per_atom": 10, "magnetic_order": "antiferromagnetic"}, "notes_on_the_results": {"notes": ["In the calculated order, spins are opposed in 4/5 of the Mn–Mn pairs at 3.91 Å and in half at 5.54 Å. The real crystal's pattern can be another.", "Spin–orbit coupling is added to the collinear state by second variation. In r²SCAN the spin moments within atomic spheres are Mn ±4.11, Rh ±1.10 μB. The magnetic atoms are taken to be those of Mn.", "The easy axis is c. Spins at right angles to it, along a, cost 4.07 meV per magnetic atom more, so K = 7.25 MJ/m³, to within about 0.28 from the k-points and how they are summed.", "In meV per magnetic atom, the energy along a less that along c is made of +3.71 from spin–orbit coupling in second variation with smearing, +0.31 from removing the smearing and +0.05 from the dipolar fields between the atoms (without a sample's shape). Half the change in each element's spin–orbit energy is Mn −0.13, Rh −0.26, Pt +3.50. That splits what two elements cause together equally between them, and would add up to the first part if second order were exact.", "Orbital moments are means over a site's atoms, projected on orthogonalised (Löwdin) atomic orbitals, in second variation, and positive where parallel to the atom's spin.", "The dipolar part is summed over the spin density of the run without spin–orbit coupling. It leaves out each atom's field on itself, taking an atom to be all the points that lie nearest to it.", "In its projected form, r²SCAN sees the spin density only along the direction that is being tested, so a tilt of the spins away from that direction has no exchange field.", "The finest k-mesh has 3,456 points. The directions' energies are summed on it by tetrahedra, which have no smearing but converge more slowly with the k-mesh. The density, the spin and orbital moments and the elements' shares have a Gaussian smearing of 0.1 eV. The PAW data and the cutoff, of 627 eV, are the defaults of the DFT code."]}, "run_times": {"this_property": ["r²SCAN single point (24 atoms, 128 k-points, spin-polarised): 62 s on 8 vCPUs (Intel Xeon).", "NumPy and SciPy, dipolar sum over the spin density: 18 s on 8 vCPUs (Intel Xeon).", "r²SCAN single point with force-theorem magnetic anisotropy, continued from the converged state, 3 runs (24 atoms, 128 k-points, spin-polarised): from 3.8 min to 23 min (3,456-point k-mesh for the non-self-consistent bands) on 8 vCPUs (Intel Xeon), summing to 36 min.", "Together these used 5.0 vCPU-hours."]}}